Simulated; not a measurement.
{"formula": "Ca3Pd5Al2", "space_group": "P4/mbm", "property": "plasma frequency and Fermi velocity", "method": {"name": "r²SCAN", "program": "The DFT code and BoltzTraP2 26.3.1", "known_error": "In our tests on 28 metals, its plasma frequencies missed the measured ones by 13% in the median and were mostly too high, most of all in the magnets Fe and FeSn, at 1.7 and 2.6 times the measured."}, "notes": ["BoltzTraP2 interpolated the bands from 2500 irreducible k-points. The sums over the Fermi surface are at 300 K, without spin–orbit coupling. The plasma frequency is Drude's, unscreened. All electrons are taken to have one mean free path λ, which isn't calculated. Correlations that make electrons heavier are left out."], "values": {"plasma_frequency_eV": 5.25, "rms_fermi_velocity_1e5_m_per_s": 6.97, "resistivity_times_mean_free_path_1e-16_ohm_m2": 13.3, "lowest_plasma_frequency_eV": 4.32, "highest_plasma_frequency_eV": 6.72, "resistivity_times_mean_free_path_along_best_axis_1e-16_ohm_m2": 9.27, "resistivity_times_mean_free_path_along_worst_axis_1e-16_ohm_m2": 17.1}, "structure": {"cell": {"a": 10.395, "c": 3.594}, "sites": [["Ca", "2a", 0, 0, 0], ["Ca", "4g", 0.1765, 0.6765, 0], ["Pd", "2c", 0, 0.5, 0.5], ["Pd", "8j", 0.0693, 0.2231, 0.5], ["Al", "4g", 0.3801, 0.8801, 0]], "relaxed_in": "r²SCAN", "starting_structure": "a calculated one from the Alexandria database"}, "ground_state": {"method": "r²SCAN", "program": "dft", "energy_above_hull_meV_per_atom": 91, "magnetic_order": "none"}, "notes_on_the_results": {"notes": ["The plasma frequency is 4.32 eV in the ab plane and 6.72 along c, with a root mean square of 5.25. On their own k-mesh, these sums have 0.42 states per eV and atom at the Fermi level.", "The resistivity times λ is 17.1 × 10⁻¹⁶ Ω m² in the ab plane and 9.27 along c, with a harmonic mean of 13.3."]}, "run_times": {"this_property": ["r²SCAN single point with band energies, 15 runs (20 atoms, 112 k-points): from 36 s (bands at 320 k-points) to 2.2 min (bands at 625 k-points) on 16 vCPUs, summing to 17 min.", "BoltzTraP2, band interpolation and Boltzmann transport, 6 runs (20 atoms, 12 bands): from 3 s (36 irreducible k-points) to 46 s (2,500 irreducible k-points) on 4 vCPUs (Intel Xeon), summing to 82 s.", "Together these used 4.5 vCPU-hours."]}}